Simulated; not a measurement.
{"material": "amorphous SiO₂/largely crystalline HfO₂ with an oxide layer of 75% Al and 25% P", "family": "dipole layers between amorphous silica and largely crystalline hafnia", "design": {"dopant": "Al", "codopant": "P", "share": 25}, "added_cations_1e14_per_cm2": {"Al": 5.44, "P": 1.81}, "method": "Learned potentials made this structure. NEP89 quenched the two films, and PET-MAD relaxed them, and then, with every mass set to 25 u, melted the middle of the stack at 5000 K, held it at 3200 K for 4.5 ps, cooled it to 1400 K in 9 ps and then to 100 K, and relaxed it. r²SCAN at 500 eV (PAW, Γ point, dipole correction) then relaxed it for up to 12 steps, towards 0.12 eV/Å. Atoms tagged 0 stayed where the potentials put them, and those tagged 2 moved as one body. The undoped stacks' and crystalline oxides' values were calculated beforehand in the DFT code, with the same PAW files. A threshold shift is the vacuum step of a blank, which is the same stack with a layer of HfO₂, less this stack's. In trials with P alone, no chain of bonds joined the silica to the hafnia in 3 of 16 cells. The shift of such a cell is that of two separate faces with the oxide between them, and not of a bonded gate stack.", "check_against_measurements": "This method missed its check: for six elements, differences between mean shifts were 0.32 V off, where 0.25 was allowed and predicting no change gives 0.44. That supports a large change's direction, and not its size. The other quantities are unchecked. Measured with Al alone, in other stacks: +40 mV for each 10¹⁴/cm² (Suarez-Segovia et al., IEEE Electron Device Letters), and +0.12 V for 0.56 nm of its oxide (Zheng et al., IEEE Transactions on Electron Devices, 2022). No measured shift was compared for P.", "limits": "There is no silicon channel, gate metal or fixed charge, and the layer was put at the interface by hand. The potentials have no explicit long-range electrostatics. PET-MAD's energies favour large dipoles more than r²SCAN's do, so it probably exaggerates differences between layers. The slab's free faces can set its gap. The melt's height is fixed by an assumed volume for each oxide, which the added thickness mostly repeats.", "note": "This is one small glass. Its step scatters from glass to glass by 0.6 to 1.2 V, depending on the layer, so only the mean of many is a prediction. A state's shares are as the DFT code divides it among the atoms, and another division would give other shares.", "zero_of_the_shifts": "The blank only adds HfO₂ to HfO₂, which should shift nothing, yet its vacuum step lies 0.26 ± 0.05 V from that of the stack with no layer, for an unknown cause. So the zero of these shifts is unsure by about that much, and those from the blank were mostly more negative than the measured ones.", "threshold_shift_of_all_cells_V": {"mean": 0.041, "standard_error": 0.094, "cells": 127, "mean_from_the_stack_with_no_layer": 0.302}, "r2SCAN": {"vacuum_step_hafnia_less_silica_eV": 0.223, "slab_gap_eV": 3.812, "highest_filled_state_shares": {"O": 0.94, "Si": 0.0, "Hf": 0.05, "Al": 0.0, "P": 0.0}, "lowest_empty_state_shares": {"O": 0.69, "Si": 0.29, "Hf": 0.02, "Al": 0.01, "P": 0.0}, "threshold_shift_V": -1.561, "largest_force_left_eV_per_angstrom": 0.058, "dopants": {"Al": {"effective_coordination_number": 3.93, "oxygen_bond_angstrom": 1.756, "share_of_its_oxygens_on_Si": 0.45, "share_of_its_oxygens_on_Hf": 0.64}, "P": {"effective_coordination_number": 3.97, "oxygen_bond_angstrom": 1.537, "share_of_its_oxygens_on_Si": 0.0, "share_of_its_oxygens_on_Hf": 0.88}}, "Si_O_Si_bridges": 40, "oxygens_on_one_Si": 15, "O_O_bonds": 0}, "structure_from_the_learned_potentials": {"cell_angstrom": [10.5, 10.5, 29.0], "elements": "O Si O O O O Si O O O Si O O O Si O O Si O Si O Si O O O Si O Si Si O Si Si O O O O Si O O O O O Si O O O O O Si Si Si Si O O O O O O O O Si O O Si Si Si O O Si O Si O Hf O O O Hf Hf Hf O O O Hf Hf O O O Hf Hf O O Hf O O O O Hf O O Hf Hf Hf O O O O O O Hf O Hf O O O O O Hf O Hf Hf O Hf O Hf O O O O O O Hf O Hf O O O O O Hf Hf O O O O O O O O Al O O O Al O O Al Al O Al O O O P P O Al", "tags": "1010111101100101101110101000101111011100001000010010101001000001011011002222222111221221121211111221122211222111212121212121212122112212121112111111111111111111111111", "positions_angstrom": [[2.819, 2.537, 16.087], [9.276, 6.598, 8.763], [1.468, 9.846, 10.112], [2.996, 5.014, 5.046], [8.532, 2.757, 10.53], [8.282, 10.019, 13.342], [8.222, 5.992, 11.728], [8.135, 3.876, 15.378], [1.563, 6.036, 6.777], [8.665, 6.204, 10.176], [0.467, 0.056, 11.182], [9.256, 2.443, 7.331], [2.486, 1.594, 8.771], [5.85, 0.156, 13.614], [8.118, 1.306, 7.22], [6.99, 0.668, 11.221], [5.974, 2.953, 10.477], [5.619, 5.34, 8.317], [3.467, 0.619, 11.304], [2.836, 0.142, 9.914], [8.268, 7.498, 12.364], [3.418, 9.474, 7.3], [2.811, 2.429, 13.042], [8.483, 7.932, 8.245], [3.309, 0.222, 14.208], [4.455, 5.193, 5.749], [5.246, 6.572, 5.387], [1.819, 4.564, 6.114], [7.672, 0.09, 16.857], [4.248, 5.209, 7.407], [2.751, 0.855, 12.835], [1.314, 2.655, 9.724], [4.307, 4.308, 12.038], [9.154, 4.902, 12.418], [0.328, 7.123, 8.71], [9.715, 9.586, 11.33], [7.174, 0.621, 12.856], [2.158, 3.527, 10.744], [0.644, 3.569, 8.618], [4.739, 2.2, 7.463], [10.146, 8.079, 6.336], [4.772, 8.794, 6.724], [9.154, 8.821, 12.702], [6.522, 4.073, 7.798], [7.016, 1.912, 6.186], [3.622, 9.763, 8.903], [6.17, 6.789, 7.845], [4.761, 9.2, 16.231], [5.922, 2.996, 6.707], [5.887, 7.631, 6.472], [7.219, 1.906, 10.17], [8.675, 8.676, 6.819], [7.831, 2.093, 13.232], [8.685, 10.321, 6.868], [0.403, 1.532, 10.419], [0.257, 4.085, 6.01], [2.465, 3.141, 6.635], [10.351, 8.422, 13.671], [2.119, 8.528, 7.153], [7.323, 1.287, 8.634], [10.026, 3.853, 7.464], [3.101, 0.407, 6.567], [5.366, 3.873, 5.447], [5.592, 4.421, 11.086], [0.922, 7.451, 7.216], [9.257, 4.742, 16.168], [6.744, 5.287, 11.811], [9.201, 5.213, 7.864], [2.778, 3.836, 12.254], [5.174, 5.348, 9.826], [3.167, 1.871, 7.315], [7.318, 8.254, 5.982], [9.672, 2.41, 22.424], [8.318, 9.414, 23.885], [3.067, 5.91, 23.895], [8.317, 5.909, 23.886], [9.685, 5.909, 22.418], [7.016, 4.157, 23.524], [9.685, 9.411, 22.416], [9.501, 6.193, 20.296], [7.893, 1.471, 16.032], [9.062, 3.87, 17.597], [1.77, 7.659, 23.524], [7.022, 7.66, 23.516], [1.946, 5.906, 20.29], [8.259, 0.674, 21.934], [5.868, 2.412, 23.952], [9.486, 2.279, 14.752], [7.847, 7.692, 19.961], [3.009, 4.152, 21.943], [5.191, 3.303, 16.198], [1.763, 0.662, 23.532], [2.117, 9.15, 15.837], [4.079, 9.409, 20.18], [6.142, 4.893, 18.085], [0.428, 1.211, 15.556], [5.07, 9.343, 18.306], [0.615, 2.41, 23.954], [5.538, 4.158, 22.14], [6.993, 3.173, 17.219], [2.776, 4.034, 19.837], [4.433, 5.91, 22.422], [0.289, 4.157, 22.141], [5.877, 5.915, 23.944], [1.537, 9.514, 19.919], [9.445, 2.07, 20.193], [3.022, 7.662, 21.94], [5.537, 0.664, 22.14], [4.421, 2.411, 22.431], [1.565, 2.394, 19.948], [2.759, 0.732, 19.812], [4.456, 5.732, 19.919], [5.878, 9.408, 23.946], [7.096, 2.332, 18.949], [5.548, 7.662, 22.128], [8.848, 0.232, 18.064], [7.016, 0.663, 23.523], [7.606, 9.173, 16.106], [4.432, 9.412, 22.424], [10.447, 9.295, 18.578], [3.059, 2.413, 23.912], [2.612, 7.791, 19.797], [8.26, 4.151, 21.936], [10.482, 2.546, 18.66], [0.626, 5.914, 23.948], [3.568, 7.796, 18.016], [3.066, 9.413, 23.896], [4.035, 2.374, 20.297], [0.289, 0.664, 22.141], [3.008, 0.674, 21.945], [3.422, 7.583, 15.91], [0.871, 4.366, 18.658], [1.764, 4.157, 23.531], [8.309, 2.412, 23.903], [0.901, 7.462, 18.611], [0.3, 7.661, 22.131], [8.806, 7.916, 18.292], [8.272, 7.662, 21.93], [7.813, 0.693, 19.84], [2.166, 0.628, 16.318], [9.326, 9.443, 20.288], [0.625, 9.407, 23.947], [3.557, 3.977, 17.976], [1.265, 0.24, 12.576], [6.892, 5.88, 20.291], [1.946, 4.853, 13.135], [6.032, 7.334, 18.61], [0.986, 0.754, 18.08], [8.717, 7.928, 16.572], [1.547, 6.781, 15.272], [10.207, 8.838, 16.476], [8.985, 6.296, 16.106], [8.95, 3.188, 12.153], [10.294, 2.561, 13.048], [3.536, 0.325, 17.989], [4.76, 9.626, 14.479], [1.608, 5.097, 14.798], [3.241, 4.947, 15.71], [0.411, 5.928, 19.363], [0.16, 4.227, 15.461], [6.73, 9.464, 19.831], [4.199, 7.977, 14.179], [5.838, 5.883, 19.2], [3.745, 3.682, 16.499], [6.309, 0.313, 17.68], [0.69, 8.32, 15.152]]}, "structure_after_r2SCAN": {"cell_angstrom": [10.5, 10.5, 29.0], "elements": "O Si O O O O Si O O O Si O O O Si O O Si O Si O Si O O O Si O Si Si O Si Si O O O O Si O O O O O Si O O O O O Si Si Si Si O O O O O O O O Si O O Si Si Si O O Si O Si O Hf O O O Hf Hf Hf O O O Hf Hf O O O Hf Hf O O Hf O O O O Hf O O Hf Hf Hf O O O O O O Hf O Hf O O O O O Hf O Hf Hf O Hf O Hf O O O O O O Hf O Hf O O O O O Hf Hf O O O O O O O O Al O O O Al O O Al Al O Al O O O P P O Al", "tags": "1010111101100101101110101000101111011100001000010010101001000001011011002222222111221221121211111221122211222111212121212121212122112212121112111111111111111111111111", "positions_angstrom": [[2.79, 2.503, 16.006], [9.276, 6.598, 8.763], [1.46, 9.846, 10.075], [2.996, 5.014, 5.046], [8.524, 2.791, 10.493], [8.338, 10.086, 13.289], [8.206, 6.017, 11.722], [8.12, 3.898, 15.261], [1.563, 6.036, 6.777], [8.645, 6.212, 10.164], [0.462, 0.05, 11.154], [9.256, 2.443, 7.331], [2.486, 1.594, 8.771], [5.867, 0.108, 13.548], [8.118, 1.306, 7.22], [7.0, 0.658, 11.173], [5.968, 2.958, 10.47], [5.619, 5.34, 8.317], [3.468, 0.631, 11.276], [2.826, 0.144, 9.901], [8.233, 7.531, 12.334], [3.418, 9.474, 7.3], [2.781, 2.43, 13.017], [8.483, 7.932, 8.245], [3.342, 0.208, 14.144], [4.455, 5.193, 5.749], [5.246, 6.572, 5.387], [1.819, 4.564, 6.114], [7.65, 0.084, 16.749], [4.248, 5.209, 7.407], [2.752, 0.856, 12.804], [1.308, 2.652, 9.722], [4.305, 4.297, 12.04], [9.147, 4.925, 12.394], [0.328, 7.123, 8.71], [9.72, 9.566, 11.278], [7.172, 0.634, 12.81], [2.184, 3.521, 10.709], [0.644, 3.569, 8.618], [4.739, 2.2, 7.463], [10.146, 8.079, 6.336], [4.772, 8.794, 6.724], [9.151, 8.838, 12.664], [6.522, 4.073, 7.798], [7.016, 1.912, 6.186], [3.622, 9.763, 8.903], [6.17, 6.789, 7.845], [4.772, 9.148, 16.153], [5.922, 2.996, 6.707], [5.887, 7.631, 6.472], [7.218, 1.92, 10.16], [8.675, 8.676, 6.819], [7.778, 2.126, 13.163], [8.685, 10.321, 6.868], [0.39, 1.526, 10.387], [0.257, 4.085, 6.01], [2.465, 3.141, 6.635], [10.347, 8.409, 13.614], [2.119, 8.528, 7.153], [7.323, 1.287, 8.634], [10.026, 3.853, 7.464], [3.101, 0.407, 6.567], [5.366, 3.873, 5.447], [5.586, 4.422, 11.091], [0.922, 7.451, 7.216], [9.247, 4.736, 16.067], [6.732, 5.301, 11.803], [9.201, 5.213, 7.864], [2.77, 3.834, 12.232], [5.172, 5.342, 9.822], [3.167, 1.871, 7.315], [7.318, 8.254, 5.982], [9.615, 2.416, 22.333], [8.26, 9.419, 23.794], [3.01, 5.915, 23.804], [8.26, 5.915, 23.795], [9.628, 5.914, 22.326], [6.959, 4.163, 23.433], [9.628, 9.416, 22.325], [9.458, 6.215, 20.193], [7.875, 1.476, 15.939], [9.041, 3.846, 17.483], [1.713, 7.665, 23.434], [6.965, 7.666, 23.425], [1.898, 5.915, 20.207], [8.202, 0.679, 21.843], [5.81, 2.417, 23.862], [9.485, 2.264, 14.697], [7.81, 7.677, 19.868], [2.952, 4.158, 21.852], [5.161, 3.271, 16.109], [1.705, 0.667, 23.441], [2.132, 9.131, 15.729], [4.031, 9.41, 20.101], [6.116, 4.883, 17.994], [0.417, 1.183, 15.463], [5.041, 9.33, 18.233], [0.558, 2.416, 23.863], [5.481, 4.163, 22.049], [6.968, 3.174, 17.122], [2.722, 4.043, 19.75], [4.376, 5.916, 22.331], [0.232, 4.163, 22.05], [5.82, 5.921, 23.853], [1.486, 9.527, 19.846], [9.403, 2.064, 20.094], [2.964, 7.668, 21.849], [5.48, 0.67, 22.049], [4.364, 2.417, 22.34], [1.516, 2.394, 19.847], [2.72, 0.739, 19.733], [4.414, 5.713, 19.809], [5.821, 9.414, 23.855], [7.073, 2.303, 18.819], [5.491, 7.667, 22.037], [8.812, 0.224, 17.965], [6.958, 0.668, 23.432], [7.633, 9.185, 15.96], [4.375, 9.417, 22.333], [10.413, 9.307, 18.502], [3.001, 2.418, 23.822], [2.561, 7.802, 19.72], [8.202, 4.156, 21.844], [10.446, 2.537, 18.575], [0.568, 5.919, 23.857], [3.528, 7.793, 17.934], [3.009, 9.418, 23.805], [3.981, 2.378, 20.202], [0.232, 0.67, 22.05], [2.951, 0.679, 21.854], [3.434, 7.553, 15.834], [0.821, 4.373, 18.579], [1.707, 4.163, 23.44], [8.252, 2.417, 23.812], [0.857, 7.473, 18.536], [0.242, 7.666, 22.04], [8.75, 7.942, 18.19], [8.215, 7.668, 21.84], [7.781, 0.673, 19.756], [2.147, 0.596, 16.261], [9.265, 9.449, 20.196], [0.568, 9.413, 23.856], [3.513, 3.963, 17.88], [1.271, 0.231, 12.538], [6.843, 5.869, 20.214], [1.914, 4.868, 13.063], [5.996, 7.314, 18.516], [0.948, 0.743, 17.989], [8.716, 7.933, 16.475], [1.54, 6.762, 15.213], [10.219, 8.83, 16.404], [9.003, 6.295, 16.022], [8.914, 3.214, 12.128], [10.259, 2.532, 12.97], [3.5, 0.3, 17.905], [4.771, 9.585, 14.412], [1.601, 5.085, 14.74], [3.235, 4.91, 15.606], [0.373, 5.937, 19.275], [0.159, 4.207, 15.384], [6.679, 9.463, 19.734], [4.2, 7.945, 14.096], [5.802, 5.869, 19.113], [3.716, 3.648, 16.413], [6.274, 0.277, 17.548], [0.701, 8.301, 15.091]]}, "run_times": ["melt and quench of 2 cells with the learned potential PET-MAD, 64 runs (166 atoms): 2,057 to 5,194 s each on 4 vCPUs (AMD EPYC, Intel Xeon).", "r²SCAN relaxation, 127 runs (166 atoms): 99 to 726 s each on 16 vCPUs (AMD EPYC, Intel Xeon).", "HSE06 single point, 4 runs (166 atoms): 439 to 823 s each on 16 vCPUs (AMD EPYC, Intel Xeon)."]}